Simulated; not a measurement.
{"formula": "Ca4MgAg", "space_group": "P4/mmm", "property": "electric field gradients and quadrupole couplings", "method": {"name": "r²SCAN", "program": "dft", "known_error": "In our tests on 74 crystals, 83 quadrupole couplings of various elements lay typically 10% from the measured ones, and within 25% four times in five, though small ones can be far off."}, "notes": ["The gradients are for atoms at rest. Vzz is the tensor's principal value of largest size. A coupling is the size of eQVzz/h, for the isotope's tabulated quadrupole moment Q (Stone, IAEA, INDC(NDS)-0833, 2021). A site's number counts its element's sites in the structure's order."], "caution": "Some of these results are doubtful; see the notes after them.", "values": {"sites": {"Ca1": {"Vzz_1e21_V_per_m2": 0.39, "asymmetry": 0.0, "isotope": "43Ca", "quadrupole_coupling_size_MHz": 0.388, "highest_NQR_line_MHz": 0.083}, "Ca2": {"Vzz_1e21_V_per_m2": -0.13, "asymmetry": 0.0, "isotope": "43Ca", "quadrupole_coupling_size_MHz": 0.126, "highest_NQR_line_MHz": 0.027}, "Mg": {"Vzz_1e21_V_per_m2": 0.0}, "Ag": {"Vzz_1e21_V_per_m2": -1.45, "asymmetry": 0.0}}}, "structure": {"cell": {"a": 3.788, "c": 13.779}, "sites": [["Ca", "2g", 0, 0, 0.3713], ["Ca", "2h", 0.5, 0.5, 0.1555], ["Mg", "1a", 0, 0, 0], ["Ag", "1d", 0.5, 0.5, 0.5]], "relaxed_in": "r²SCAN", "starting_structure": "a calculated one from the Alexandria database"}, "ground_state": {"method": "r²SCAN", "program": "dft", "energy_above_hull_meV_per_atom": 38, "magnetic_order": "none"}, "notes_on_the_results": {"notes": ["At Mg, Vzz is under 0.005 in size, and is counted as zero.", "At Ca1, Ca2 and Ag, a coarser mesh of k-points may change the gradient by up to a quarter, or by 0.04 × 10²¹ V/m² where it is small.", "The remaining notes are on the crystal's structure and ground state.", "The crystal lies 38 meV per atom above another structure of this formula, one built by analogy with a form of Ca₄MgAu, in space group F-43m."]}, "run_times": {"this_property": ["r²SCAN single point with electric field gradients (6 atoms, 1,936 k-points): 7 s on 16 vCPUs (AMD EPYC).", "r²SCAN single point with electric field gradients (6 atoms, 972 k-points): 30 s on 4 vCPUs (Intel Xeon).", "Together these used 3.9 vCPU-minutes."]}}